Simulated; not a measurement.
{"formula": "Sr5Rh3", "space_group": "P6_3/mcm", "property": "orbital make-up of the electronic states", "method": {"name": "r²SCAN, with Löwdin's projections of the states", "program": "our DFT code", "known_error": "In our tests on 61 crystals, our DFT code and VASP agreed within 0.05 eV on a centre and 1 point on a share nine times in ten, but another choice of orbitals often changes a share by 10 to 60% of itself, and typically moves a centre by 0.1 eV, or by 0.3 for an early metal's d and 0.7 for a metal's p."}, "notes": ["Our DFT code projects the states on free atoms' orbitals, made orthogonal by Löwdin's method, and our own script averages over energy, so counts and shares are approximate.", "A shell's centre is the mean energy of the middle 80% of its filled states, over all its element's atoms, and its marks are the means around their 10% and 90% points. Its count includes its share of the bonds, so a formally empty shell has one too.", "Energies are from the Fermi level, and states are counted down to −12 eV. A shell may have gaps between its marks, so its centre is a mean and needn't be a level. Weight in a distant band can pull a mark far out, and the centre too.", "Densities of states are of both spins, and are converged to about 5%, except beside narrow peaks and in dips. Those at the Fermi level are averaged over about 0.1 eV, so beside a steep edge they take in its tail.", "The rest of the states lies in shells that aren't named, such as most elements' outer s, or in no orbital, as between the atoms. Most metals' empty p shells aren't projected on, so their neighbours' counts and shares take in part of that weight.", "The empty d shell of Sr is projected on for the shares, and not for the counts.", "The d shell of Sr is wide enough to take in part of the neighbours' states, so its weight at the Fermi level can be too high."], "structure": {"cell": {"a": 8.804, "c": 6.834}, "sites": [["Sr", "4d", "1/3", "2/3", 0], ["Sr", "6g", 0.2653, 0, 0.25], ["Rh", "6g", 0.6102, 0, 0.25]], "relaxed_in": "r²SCAN", "starting_structure": "a calculated one from the Open Quantum Materials Database"}, "values": {"filled_shells": {"Rh 4d": {"electrons_per_atom": 9.1, "centre_eV": -1.39, "lower_mark_eV": -1.9, "upper_mark_eV": -0.9}}, "states_at_the_fermi_level_per_eV_per_atom": 0.5, "mean_states_per_eV_per_atom_in_ranges_from_the_fermi_level": {"−1.5 to 0 eV": 1.74, "−0.3 to 0 eV": 0.34, "0 to 0.3 eV": 0.61, "0 to 1.5 eV": 0.53}, "shares_at_the_fermi_level_percent": {"Sr 4d": 45, "Rh 4d": 25, "the rest": 29}, "states_at_the_fermi_level_per_eV_per_atom_of_its_element": {"Sr 4d": 0.36, "Rh 4d": 0.34}}, "ground_state": {"method": "r²SCAN", "program": "our DFT code", "energy_above_hull_meV_per_atom": 82, "magnetic_order": "none"}, "notes_on_the_results": {"notes": ["Within 1.5 eV of the Fermi level the density of states, per eV and atom and averaged over about 0.1 eV, is highest (4.30) at −1.20 eV. It stays above half of that from −1.88 to −0.98 eV, which reaches beyond those 1.5 eV. Within 1.5 eV of the Fermi level it is lowest (0.25) at −0.25 eV."]}, "run_times": {"this_property": ["Our DFT code, r²SCAN single point with density of states, 2 runs (16 atoms, 5×5×5 k-mesh, 810-point k-mesh for the density of states): 32 to 59 s each on 16 vCPUs (Intel Xeon).", "Of these, the runs added for the analysis of the shells (methods run: r²SCAN) used 8.5 vCPU-minutes.", "Of these, the runs added for the analysis of the Fermi level (methods run: r²SCAN) used 16 vCPU-minutes.", "A calculation may also rest on runs that weren't added for it."]}}